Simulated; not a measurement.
{"material": "amorphous Hf₁O₁.₇₁N₀.₁₉ on Si", "family": "amorphous insulators on silicon, germanium and other cubic channels", "design": {"channel": "Si", "host": "Hf", "guest": null, "share": 0.5, "nitrogen": 0.1}, "what": "one periodic stack of amorphous Hf₁O₁.₇₁N₀.₁₉ and Si(001), with two interfaces", "formula": "Hf38N8O80Si88", "method": "A stack is periodic, with two abrupt interfaces on Si(001), and has no native oxide, interlayer, hydrogen or fixed charge. The insulator has just enough extra anions to take the electrons of the faces' cut bonds. The insulator was melted and quenched between the faces by the learned potential PET-MAD, with every mass set to 25 u, under restraints that keep the channel whole, its back bonds free of anions, the anions apart and the film unpolarised. Then r²SCAN relaxed it for up to about eight steps at one k-point, with the channel's inner planes held, and lined up the two sides by the potentials at their atoms. The insulator's edges are medians over 6 cells of the glass alone, which PET-MAD quenched and r²SCAN relaxed. They are from PBE0 with 1/ε∞ of exact exchange, in one snapshot of PET-MAD's zero-point and 300 K vibrations. The channel's edges are HSE06's at r²SCAN's lattice, with the valence edge raised as spin–orbit coupling raises r²SCAN's. The code is our DFT code, but for the channel's lattice and spin–orbit shift and the glass's ε∞, which are VASP's.", "check_against_measurements": {"summary": "This method failed its check, against internal photoemission from one group on 12 channels and photoemission from seven groups on silicon. Between channels, a change in the insulator's conduction edge over the channel's valence edge was 0.68 eV off (root mean square), where 0.5 was allowed and predicting no change gives 0.70. A change of insulator was 0.69 eV off for electrons, against 0.64, and 0.87 for holes, against 0.92. Without silica, both were about twice as far off as predicting no change. Against internal photoemission, the conduction edges of insulators other than silica lay 0.5 eV too low on silicon, on average, and 0.5 eV too high on germanium. Barriers for holes were 0.7 eV too high on average, and Al₂O₃'s and HfO₂'s on silicon 0.9 to 2.3 eV too high. Nine of the alloy channels weren't compared, SiGe among them. The channel's gap, which the barrier for electrons subtracts, is unchecked, as are the density, the permittivity and the bonds.", "properties": {}}, "caveats": ["The potential feels no long-range field, and it sets where the ions near the interface end up, and so the interface's dipole. Melting eight pairs again in r²SCAN moved their mean barriers by up to 0.7 eV, and the standard errors leave that out.", "A stack has a gap if r²SCAN gives it over 0.3 eV at its one k-point. The others are averaged in, and the mean is unsound if they are the majority.", "By our own rule, a cell is partly crystallised if its cations' strongest Bragg peak is over half a perfect crystal's. Glassy ones have 0.15 to 0.4 of it, and some lie between.", "The hybrid's gaps of these glasses can miss those of real films by about 2 eV either way. Silica's is 9.9 eV against a measured 8.9 (Afanas'ev and Stesmans, 2000)."], "against_photoemission": "This very pair wasn't compared. In the check's HfO₂ on Si, the insulator's conduction edge over the channel's valence edge is 0.65 eV below the median of 3 series of measurements (whose values span 0.1 eV), and the barrier for holes is 1.12 eV above the median of 6 series of measurements (whose values span 0.6 eV). Nitrogen moves the valence edge, and this design may miss by another amount.", "this_stack": {"electron_barrier_ev": 0.804, "hole_barrier_ev": 3.374, "r2scan_gap_at_one_k_point_ev": 0.982}, "mean_of_all_stacks": {"electron_barrier_ev": 1.387, "hole_barrier_ev": 2.792, "percent_with_a_gap": 100.0}, "partly_crystallised": false, "strongest_bragg_peak_of_the_cations": 0.258, "mean_atom_of_the_channel_faces": {"bonds_to_insulator_anions": 2.0, "bonds_to_insulator_cations": 0.0, "bonds_along_the_face": 0.0, "share_with_under_four_bonds": 0.0}, "largest_force_left_ev_angstrom": 0.064, "quench_ps": 13.8, "structure_from_learned_potential": {"lattice_angstrom": [[10.88, 0.0, 0.0], [0.0, 10.88, 0.0], [0.0, 0.0, 30.091]], "sites_fractional": [["Si", 0.0187, 0.0404, 0.4469], ["Si", 0.2303, 0.239, 0.4492], ["Si", 0.998, 0.4749, 0.4583], ["Si", 0.2566, 0.7957, 0.4511], ["Si", 0.4733, 0.9903, 0.4572], ["Si", 0.775, 0.2839, 0.4537], ["Si", 0.5003, 0.532, 0.4569], ["Si", 0.7139, 0.7332, 0.4584], ["Si", 0.1228, 0.3781, 0.4043], ["Si", 0.3784, 0.1307, 0.4078], ["Si", 0.1201, 0.8906, 0.4033], ["Si", 0.3669, 0.6395, 0.409], ["Si", 0.6215, 0.3888, 0.4119], ["Si", 0.8703, 0.1406, 0.4048], ["Si", 0.6187, 0.88, 0.4109], ["Si", 0.8771, 0.6281, 0.4164], ["Si", 0.0009, 0.2534, 0.3593], ["Si", 0.2549, 0.0072, 0.3604], ["Si", 0.9965, 0.7492, 0.3644], ["Si", 0.252, 0.5055, 0.3625], ["Si", 0.5056, 0.2561, 0.3639], ["Si", 0.7482, 0.0009, 0.3637], ["Si", 0.4998, 0.754, 0.3626], ["Si", 0.753, 0.5063, 0.3651], ["Si", 0.125, 0.125, 0.3164], ["Si", 0.375, 0.375, 0.3164], ["Si", 0.125, 0.625, 0.3164], ["Si", 0.375, 0.875, 0.3164], ["Si", 0.625, 0.125, 0.3164], ["Si", 0.875, 0.375, 0.3164], ["Si", 0.625, 0.625, 0.3164], ["Si", 0.875, 0.875, 0.3164], ["Si", 0.0, 0.0, 0.2712], ["Si", 0.25, 0.25, 0.2712], ["Si", 0.0, 0.5, 0.2712], ["Si", 0.25, 0.75, 0.2712], ["Si", 0.5, 0.0, 0.2712], ["Si", 0.75, 0.25, 0.2712], ["Si", 0.5, 0.5, 0.2712], ["Si", 0.75, 0.75, 0.2712], ["Si", 0.125, 0.375, 0.226], ["Si", 0.375, 0.125, 0.226], ["Si", 0.125, 0.875, 0.226], ["Si", 0.375, 0.625, 0.226], ["Si", 0.625, 0.375, 0.226], ["Si", 0.875, 0.125, 0.226], ["Si", 0.625, 0.875, 0.226], ["Si", 0.875, 0.625, 0.226], ["Si", 0.0, 0.25, 0.1808], ["Si", 0.25, 0.0, 0.1808], ["Si", 0.0, 0.75, 0.1808], ["Si", 0.25, 0.5, 0.1808], ["Si", 0.5, 0.25, 0.1808], ["Si", 0.75, 0.0, 0.1808], ["Si", 0.5, 0.75, 0.1808], ["Si", 0.75, 0.5, 0.1808], ["Si", 0.125, 0.125, 0.1356], ["Si", 0.375, 0.375, 0.1356], ["Si", 0.125, 0.625, 0.1356], ["Si", 0.375, 0.875, 0.1356], ["Si", 0.625, 0.125, 0.1356], ["Si", 0.875, 0.375, 0.1356], ["Si", 0.625, 0.625, 0.1356], ["Si", 0.875, 0.875, 0.1356], ["Si", 0.0028, 0.9939, 0.0891], ["Si", 0.2537, 0.2491, 0.0892], ["Si", 0.002, 0.4935, 0.0901], ["Si", 0.2574, 0.7461, 0.0922], ["Si", 0.5048, 0.9955, 0.09], ["Si", 0.7555, 0.2427, 0.0873], ["Si", 0.5067, 0.4878, 0.0894], ["Si", 0.7567, 0.7461, 0.0897], ["Si", 0.1216, 0.3671, 0.0433], ["Si", 0.3836, 0.1219, 0.0449], ["Si", 0.1398, 0.8708, 0.0465], ["Si", 0.3751, 0.6136, 0.0484], ["Si", 0.632, 0.3639, 0.0395], ["Si", 0.8751, 0.1073, 0.0404], ["Si", 0.6322, 0.8703, 0.0445], ["Si", 0.8811, 0.617, 0.044], ["Si", 0.0171, 0.2184, 0.9979], ["Si", 0.2377, 0.0206, 0.0001], ["Si", 0.0382, 0.7209, 0.0056], ["Si", 0.2346, 0.5109, 0.0014], ["Si", 0.5339, 0.2049, 0.9959], ["Si", 0.7394, 0.9911, 0.9898], ["Si", 0.5172, 0.7235, 0.0069], ["Si", 0.7323, 0.5199, 0.9967], ["Hf", 0.8897, 0.7551, 0.6188], ["O", 0.5722, 0.463, 0.7311], ["Hf", 0.0022, 0.1269, 0.757], ["N", 0.2954, 0.1074, 0.6551], ["O", 0.4884, 0.8548, 0.5708], ["O", 0.7513, 0.0492, 0.5654], ["Hf", 0.257, 0.4598, 0.5289], ["Hf", 0.1311, 0.4095, 0.7341], ["O", 0.5083, 0.1896, 0.7054], ["O", 0.5155, 0.5467, 0.9145], ["O", 0.3212, 0.237, 0.8856], ["O", 0.5344, 0.6219, 0.5884], ["O", 0.9281, 0.5348, 0.7978], ["O", 0.6177, 0.0243, 0.8111], ["O", 0.4513, 0.0123, 0.7521], ["Hf", 0.1669, 0.8427, 0.7467], ["O", 0.9295, 0.204, 0.8135], ["O", 0.1676, 0.7681, 0.4932], ["Hf", 0.6506, 0.4793, 0.6047], ["O", 0.1299, 0.1207, 0.9899], ["O", 0.0039, 0.0203, 0.8934], ["Hf", 0.4127, 0.3916, 0.9113], ["O", 0.4349, 0.5522, 0.7787], ["O", 0.2968, 0.9913, 0.9513], ["O", 0.3823, 0.7373, 0.8477], ["O", 0.7608, 0.4849, 0.9453], ["O", 0.4225, 0.1805, 0.5793], ["Hf", 0.9098, 0.2889, 0.6654], ["Hf", 0.6251, 0.6346, 0.7639], ["Hf", 0.1303, 0.771, 0.5567], ["O", 0.4187, 0.863, 0.6546], ["Hf", 0.3291, 0.1721, 0.734], ["O", 0.778, 0.9325, 0.939], ["O", 0.8497, 0.3978, 0.8636], ["O", 0.9579, 0.0124, 0.4947], ["Hf", 0.4452, 0.9133, 0.816], ["O", 0.8806, 0.1763, 0.6152], ["O", 0.8315, 0.0407, 0.7497], ["Hf", 0.6259, 0.3233, 0.6949], ["O", 0.7135, 0.2171, 0.4959], ["O", 0.0305, 0.1516, 0.6886], ["O", 0.9006, 0.9356, 0.66], ["Hf", 0.9418, 0.0357, 0.5578], ["Hf", 0.1295, 0.0205, 0.6535], ["O", 0.7518, 0.1815, 0.6855], ["N", 0.9801, 0.6742, 0.8743], ["O", 0.1506, 0.4677, 0.8053], ["O", 0.6622, 0.9321, 0.7049], ["O", 0.6858, 0.5057, 0.8092], ["O", 0.9369, 0.3154, 0.7382], ["O", 0.836, 0.8676, 0.8467], ["Hf", 0.9425, 0.1929, 0.8871], ["O", 0.7719, 0.6242, 0.5902], ["O", 0.6362, 0.3376, 0.569], ["O", 0.2573, 0.3854, 0.5897], ["O", 0.8859, 0.3772, 0.4716], ["Hf", 0.3863, 0.0669, 0.9027], ["O", 0.3274, 0.4657, 0.8546], ["Hf", 0.6478, 0.7644, 0.5636], ["O", 0.1341, 0.6164, 0.9863], ["Hf", 0.5039, 0.7349, 0.899], ["Hf", 0.5295, 0.3751, 0.7988], ["O", 0.458, 0.7715, 0.9609], ["O", 0.1488, 0.8322, 0.6809], ["O", 0.0837, 0.3216, 0.8711], ["N", 0.2947, 0.3525, 0.7015], ["O", 0.1315, 0.1312, 0.4612], ["Hf", 0.6864, 0.5061, 0.8848], ["O", 0.7659, 0.1444, 0.8834], ["O", 0.0907, 0.5027, 0.5006], ["O", 0.5744, 0.0652, 0.6218], ["O", 0.6292, 0.6287, 0.9949], ["N", 0.391, 0.2573, 0.7905], ["N", 0.5225, 0.9325, 0.8849], ["O", 0.2662, 0.3019, 0.4958], ["O", 0.1263, 0.7312, 0.8016], ["O", 0.9368, 0.71, 0.6839], ["O", 0.3405, 0.8072, 0.7629], ["N", 0.2107, 0.5876, 0.732], ["O", 0.2526, 0.8716, 0.5915], ["Hf", 0.6101, 0.1619, 0.5458], ["O", 0.5667, 0.3644, 0.865], ["Hf", 0.1107, 0.6331, 0.6703], ["O", 0.3169, 0.0163, 0.8447], ["O", 0.5284, 0.6735, 0.7049], ["Hf", 0.3867, 0.5272, 0.7057], ["Hf", 0.7018, 0.9848, 0.869], ["O", 0.3056, 0.6154, 0.6529], ["Hf", 0.2409, 0.3071, 0.8309], ["N", 0.9642, 0.8562, 0.5698], ["Hf", 0.8296, 0.3591, 0.7941], ["Hf", 0.2798, 0.6161, 0.8066], ["Hf", 0.3801, 0.7214, 0.6039], ["Hf", 0.4045, 0.0076, 0.6068], ["O", 0.9871, 0.8003, 0.9646], ["O", 0.4213, 0.4962, 0.5008], ["O", 0.1553, 0.2443, 0.7702], ["O", 0.0409, 0.4494, 0.6758], ["Hf", 0.4883, 0.8524, 0.7145], ["O", 0.7607, 0.4111, 0.6553], ["O", 0.4735, 0.234, 0.9469], ["O", 0.2714, 0.6376, 0.5606], ["O", 0.6692, 0.688, 0.8769], ["O", 0.0574, 0.6572, 0.6071], ["O", 0.5186, 0.0523, 0.5036], ["O", 0.6327, 0.0966, 0.9816], ["Hf", 0.748, 0.0399, 0.6352], ["Hf", 0.0098, 0.4948, 0.8566], ["O", 0.7356, 0.7953, 0.5073], ["O", 0.9582, 0.2514, 0.95], ["Hf", 0.8441, 0.8654, 0.7195], ["O", 0.0916, 0.0703, 0.5939], ["N", 0.6763, 0.2749, 0.7684], ["Hf", 0.9386, 0.8543, 0.9063], ["O", 0.5652, 0.7961, 0.7805], ["O", 0.1759, 0.0279, 0.7434], ["O", 0.3685, 0.8854, 0.4694], ["O", 0.6103, 0.6276, 0.4739], ["O", 0.3003, 0.4506, 0.9584], ["Hf", 0.3522, 0.2868, 0.6299], ["O", 0.7917, 0.7197, 0.7596], ["Hf", 0.9347, 0.7292, 0.8101], ["O", 0.7206, 0.8478, 0.6159], ["O", 0.985, 0.8777, 0.7634], ["O", 0.5047, 0.4062, 0.6475], ["Hf", 0.6438, 0.0916, 0.7499]]}, "structure_after_r2scan": {"lattice_angstrom": [[10.88, 0.0, 0.0], [0.0, 10.88, 0.0], [0.0, 0.0, 30.091]], "sites_fractional": [["Si", 0.0181, 0.0406, 0.4459], ["Si", 0.228, 0.2397, 0.4479], ["Si", 0.9953, 0.4757, 0.4564], ["Si", 0.2553, 0.7971, 0.4501], ["Si", 0.4727, 0.9901, 0.4553], ["Si", 0.7735, 0.2862, 0.4522], ["Si", 0.4985, 0.5342, 0.4558], ["Si", 0.7131, 0.7334, 0.4577], ["Si", 0.1211, 0.3789, 0.4036], ["Si", 0.3775, 0.1323, 0.4076], ["Si", 0.1187, 0.891, 0.4028], ["Si", 0.3643, 0.6399, 0.4088], ["Si", 0.6193, 0.3902, 0.4116], ["Si", 0.8686, 0.1404, 0.4049], ["Si", 0.6189, 0.8796, 0.4106], ["Si", 0.8762, 0.6297, 0.4165], ["Si", 0.9999, 0.2523, 0.3591], ["Si", 0.2547, 0.0074, 0.3601], ["Si", 0.9965, 0.7492, 0.3639], ["Si", 0.2516, 0.5049, 0.362], ["Si", 0.5055, 0.2559, 0.3633], ["Si", 0.7482, 0.0005, 0.3632], ["Si", 0.4991, 0.7536, 0.3623], ["Si", 0.7528, 0.5066, 0.3648], ["Si", 0.125, 0.125, 0.3164], ["Si", 0.375, 0.375, 0.3164], ["Si", 0.125, 0.625, 0.3164], ["Si", 0.375, 0.875, 0.3164], ["Si", 0.625, 0.125, 0.3164], ["Si", 0.875, 0.375, 0.3164], ["Si", 0.625, 0.625, 0.3164], ["Si", 0.875, 0.875, 0.3164], ["Si", 0.0, 0.0, 0.2712], ["Si", 0.25, 0.25, 0.2712], ["Si", 0.0, 0.5, 0.2712], ["Si", 0.25, 0.75, 0.2712], ["Si", 0.5, 0.0, 0.2712], ["Si", 0.75, 0.25, 0.2712], ["Si", 0.5, 0.5, 0.2712], ["Si", 0.75, 0.75, 0.2712], ["Si", 0.125, 0.375, 0.226], ["Si", 0.375, 0.125, 0.226], ["Si", 0.125, 0.875, 0.226], ["Si", 0.375, 0.625, 0.226], ["Si", 0.625, 0.375, 0.226], ["Si", 0.875, 0.125, 0.226], ["Si", 0.625, 0.875, 0.226], ["Si", 0.875, 0.625, 0.226], ["Si", 0.0, 0.25, 0.1808], ["Si", 0.25, 0.0, 0.1808], ["Si", 0.0, 0.75, 0.1808], ["Si", 0.25, 0.5, 0.1808], ["Si", 0.5, 0.25, 0.1808], ["Si", 0.75, 0.0, 0.1808], ["Si", 0.5, 0.75, 0.1808], ["Si", 0.75, 0.5, 0.1808], ["Si", 0.125, 0.125, 0.1356], ["Si", 0.375, 0.375, 0.1356], ["Si", 0.125, 0.625, 0.1356], ["Si", 0.375, 0.875, 0.1356], ["Si", 0.625, 0.125, 0.1356], ["Si", 0.875, 0.375, 0.1356], ["Si", 0.625, 0.625, 0.1356], ["Si", 0.875, 0.875, 0.1356], ["Si", 0.0025, 0.9935, 0.0894], ["Si", 0.253, 0.2489, 0.0891], ["Si", 0.0012, 0.4936, 0.0899], ["Si", 0.2573, 0.7458, 0.092], ["Si", 0.5041, 0.9957, 0.0901], ["Si", 0.7543, 0.242, 0.0871], ["Si", 0.5059, 0.4876, 0.0895], ["Si", 0.756, 0.7458, 0.0897], ["Si", 0.119, 0.3649, 0.043], ["Si", 0.3803, 0.1196, 0.0445], ["Si", 0.1374, 0.8696, 0.0464], ["Si", 0.3732, 0.611, 0.0481], ["Si", 0.6288, 0.3631, 0.0389], ["Si", 0.8732, 0.105, 0.0404], ["Si", 0.6288, 0.8683, 0.0446], ["Si", 0.8781, 0.6159, 0.0435], ["Si", 0.0141, 0.2155, 0.998], ["Si", 0.2332, 0.019, 0.0002], ["Si", 0.0364, 0.7189, 0.0059], ["Si", 0.2311, 0.5088, 0.0018], ["Si", 0.5301, 0.2027, 0.996], ["Si", 0.7343, 0.9902, 0.9908], ["Si", 0.5147, 0.7213, 0.0072], ["Si", 0.7284, 0.5192, 0.9966], ["Hf", 0.8837, 0.7561, 0.6187], ["O", 0.5635, 0.4588, 0.7311], ["Hf", 0.996, 0.1194, 0.7566], ["N", 0.2884, 0.103, 0.6541], ["O", 0.4825, 0.8516, 0.5705], ["O", 0.7504, 0.054, 0.5642], ["Hf", 0.2536, 0.4608, 0.527], ["Hf", 0.1235, 0.4054, 0.7336], ["O", 0.501, 0.1844, 0.7055], ["O", 0.5083, 0.543, 0.9139], ["O", 0.3157, 0.2336, 0.8849], ["O", 0.5276, 0.6195, 0.5898], ["O", 0.9206, 0.5291, 0.7981], ["O", 0.6108, 0.0188, 0.8109], ["O", 0.442, 0.0072, 0.7524], ["Hf", 0.1579, 0.8408, 0.7463], ["O", 0.923, 0.1975, 0.813], ["O", 0.1668, 0.7728, 0.4931], ["Hf", 0.6456, 0.4772, 0.6051], ["O", 0.1277, 0.1202, 0.9875], ["O", 0.9967, 0.0166, 0.8932], ["Hf", 0.406, 0.3869, 0.9117], ["O", 0.4241, 0.5488, 0.778], ["O", 0.2911, 0.9859, 0.9509], ["O", 0.3731, 0.7333, 0.8483], ["O", 0.7578, 0.4824, 0.9449], ["O", 0.4176, 0.179, 0.5789], ["Hf", 0.9031, 0.2851, 0.6661], ["Hf", 0.6171, 0.6304, 0.7633], ["Hf", 0.1263, 0.7709, 0.5562], ["O", 0.4135, 0.8612, 0.6547], ["Hf", 0.321, 0.1679, 0.7341], ["O", 0.7719, 0.9293, 0.9396], ["O", 0.8414, 0.3917, 0.8636], ["O", 0.9594, 0.0073, 0.4941], ["Hf", 0.4368, 0.9097, 0.8171], ["O", 0.8787, 0.1739, 0.6153], ["O", 0.8217, 0.0391, 0.7493], ["Hf", 0.6181, 0.3189, 0.695], ["O", 0.7122, 0.2187, 0.4948], ["O", 0.0255, 0.1449, 0.6881], ["O", 0.8888, 0.9314, 0.6612], ["Hf", 0.9411, 0.0423, 0.5565], ["Hf", 0.1239, 0.0164, 0.6485], ["O", 0.7449, 0.1779, 0.6848], ["N", 0.9704, 0.6688, 0.8734], ["O", 0.1442, 0.4655, 0.8059], ["O", 0.6521, 0.9262, 0.706], ["O", 0.6763, 0.5045, 0.8096], ["O", 0.9282, 0.3097, 0.7379], ["O", 0.8306, 0.864, 0.8461], ["Hf", 0.935, 0.1884, 0.888], ["O", 0.7659, 0.6234, 0.5895], ["O", 0.6326, 0.3385, 0.5683], ["O", 0.2537, 0.3855, 0.5881], ["O", 0.8851, 0.3774, 0.471], ["Hf", 0.3811, 0.0644, 0.9037], ["O", 0.3236, 0.4604, 0.8539], ["Hf", 0.6415, 0.759, 0.562], ["O", 0.1323, 0.6152, 0.9858], ["Hf", 0.4958, 0.7315, 0.9001], ["Hf", 0.5204, 0.3742, 0.7999], ["O", 0.4525, 0.7708, 0.9614], ["O", 0.1409, 0.8271, 0.6807], ["O", 0.076, 0.3151, 0.8703], ["N", 0.2865, 0.3484, 0.7005], ["O", 0.1298, 0.132, 0.4609], ["Hf", 0.6795, 0.5049, 0.8855], ["O", 0.7583, 0.1402, 0.8821], ["O", 0.0874, 0.5053, 0.4991], ["O", 0.5705, 0.0633, 0.6213], ["O", 0.6269, 0.6296, 0.9918], ["N", 0.3842, 0.2548, 0.7897], ["N", 0.5155, 0.9288, 0.8845], ["O", 0.2645, 0.3042, 0.4944], ["O", 0.1165, 0.728, 0.8005], ["O", 0.9282, 0.7042, 0.6829], ["O", 0.3303, 0.8013, 0.763], ["N", 0.202, 0.5811, 0.7312], ["O", 0.2437, 0.8738, 0.5927], ["Hf", 0.6084, 0.1626, 0.5437], ["O", 0.5612, 0.3608, 0.8652], ["Hf", 0.102, 0.6285, 0.6692], ["O", 0.3101, 0.0132, 0.8454], ["O", 0.5208, 0.6702, 0.7044], ["Hf", 0.3773, 0.5236, 0.7055], ["Hf", 0.6957, 0.9797, 0.8692], ["O", 0.2983, 0.6127, 0.6527], ["Hf", 0.2337, 0.3037, 0.831], ["N", 0.9681, 0.8674, 0.5743], ["Hf", 0.8228, 0.3503, 0.7945], ["Hf", 0.2717, 0.6153, 0.8067], ["Hf", 0.3751, 0.7196, 0.6046], ["Hf", 0.4011, 0.006, 0.6057], ["O", 0.9884, 0.796, 0.9633], ["O", 0.4187, 0.4987, 0.4999], ["O", 0.1481, 0.2409, 0.7699], ["O", 0.0333, 0.4442, 0.6752], ["Hf", 0.479, 0.8483, 0.715], ["O", 0.7532, 0.4071, 0.6556], ["O", 0.4675, 0.2289, 0.9464], ["O", 0.2667, 0.6396, 0.5606], ["O", 0.6623, 0.6876, 0.8785], ["O", 0.0495, 0.6561, 0.6059], ["O", 0.518, 0.0513, 0.5022], ["O", 0.6301, 0.0965, 0.9802], ["Hf", 0.7443, 0.0387, 0.6335], ["Hf", 0.0007, 0.4894, 0.8569], ["O", 0.735, 0.7947, 0.5072], ["O", 0.9523, 0.248, 0.95], ["Hf", 0.8331, 0.8638, 0.7203], ["O", 0.0922, 0.0863, 0.5911], ["N", 0.6676, 0.2719, 0.7683], ["Hf", 0.9306, 0.8513, 0.9071], ["O", 0.5552, 0.7893, 0.7812], ["O", 0.1709, 0.0239, 0.7453], ["O", 0.3676, 0.8863, 0.4681], ["O", 0.6079, 0.6294, 0.4739], ["O", 0.2932, 0.4488, 0.9575], ["Hf", 0.3447, 0.285, 0.6286], ["O", 0.7841, 0.7147, 0.759], ["Hf", 0.9261, 0.725, 0.8101], ["O", 0.7166, 0.8486, 0.6123], ["O", 0.9764, 0.8776, 0.7628], ["O", 0.4982, 0.4006, 0.647], ["Hf", 0.6345, 0.0882, 0.7503]]}, "definitions": "The barrier for holes is the channel's valence edge less the insulator's, and that for electrons is the insulator's conduction edge less the channel's. By our own rule, the glass's valence edge passes over one filled level for every 20 anions, which in oxides usually puts it 0.2 to 0.7 eV under the highest, and with nitrogen can put it further. Its conduction edge passes over up to as many empty levels that are spread over fewer than ten atoms.", "run_times": ["r²SCAN and HSE06 on the channel's crystal in our DFT code (8 atoms): 26 s on 16 vCPUs (Intel Xeon).", "melt, quench and vibrations of the glass with PET-MAD, 6 runs (99 atoms): 1,754 to 2,446 s each on 4 vCPUs (AMD EPYC).", "r²SCAN relaxation of the glass in our DFT code, 6 runs (99 atoms): 129 to 827 s each on 16 vCPUs (AMD EPYC, Intel Xeon).", "levels of the glass in our DFT code, once with HSE06 and twice with dielectric-dependent PBE0, 6 runs (99 atoms): 423 to 873 s each on 16 vCPUs (AMD EPYC, Intel Xeon).", "melt and quench of the insulator on the channel with PET-MAD, 10 runs (214 atoms): 579 to 1,509 s each on 16 vCPUs (AMD EPYC, Intel Xeon).", "r²SCAN relaxation of the stack in our DFT code, 10 runs (214 atoms): 140 to 484 s each on 16 vCPUs (AMD EPYC, Intel Xeon)."]}